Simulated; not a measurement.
{"formula": "Cs3Al2Sb3", "space_group": "P2_1/m", "property": "point defect", "of": {"defect": "O on Sb's site", "site": ["Sb", "2e", 0.6812, 0.25, 0.2682]}, "method": {"name": "r²SCAN+rVV10 supercell at one k-point, searched from several starting structures in PBEsol, corrected for its size, and set against HSE06's band edges", "program": "VASP 6.6.1, with our DFT code for the band edges and the permittivity, and pydefect 0.10.1 for the correction"}, "notes": ["O₂ is taken as no richer than at 1000 K and 1 bar, and all else is at 0 K.", "Only the nearest neighbours are listed, so longer bonds may be left out.", "The remaining notes are on the crystal's structure and ground state.", "Without spin–orbit coupling, a narrow gap in r²SCAN+rVV10 of a compound of Sb, Te, Hg or Tl can be too wide as well as too narrow."], "structure": {"cell": {"a": 8.562, "b": 6.374, "c": 11.609, "beta": 109.52}, "sites": [["Cs", "2e", 0.0352, 0.25, 0.1455], ["Cs", "2e", 0.3499, 0.25, 0.9416], ["Cs", "2e", 0.9632, 0.25, 0.5973], ["Al", "4f", 0.4886, 0.4992, 0.3476], ["Sb", "2e", 0.3171, 0.25, 0.4629], ["Sb", "2e", 0.6812, 0.25, 0.2682], ["Sb", "2e", 0.718, 0.25, 0.8219]], "relaxed_in": "r²SCAN+rVV10", "starting_structure": "a guess, made by putting other elements into another crystal's structure, and relaxing or resizing it with learned potentials"}, "values": {"host_band_gap_eV": 1.26, "stable_charges": [1, 0], "transition_levels": [{"charges": "+1/0", "above_valence_band_eV": 1.21, "below_conduction_band_eV": 0.05, "kind": "shallow donor"}], "formation_energy_with_fermi_level_at_valence_band_top_eV": {"+1": 0.62, "0": 1.83, "-1": 3.52}, "formation_energy_with_fermi_level_in_mid_gap_eV": 1.25, "growth_for_these_energies": {"favours_the_defect": "most", "chemical_potentials_from_elements_at_0_K_eV": {"O": -5.62, "Sb": -0.95}, "in_equilibrium_with": ["elemental Al", "solid Al₂O₃ from the Materials Project", "solid Cs₆AlSb₃"]}}, "ground_state": {"method": "r²SCAN+rVV10", "program": "our DFT code", "energy_above_hull_meV_per_atom": 0, "magnetic_order": "none"}, "notes_on_the_results": {"notes": ["Charges from +1 to −1 were calculated, in a supercell of 48 atoms whose images lie 10.7 Å apart. There, at one mean-value k-point, away from Γ, VASP relaxed twelve defect structures with PBEsol, and then, with r²SCAN+rVV10, the best at each charge that the defect held. A relaxation stops, often at its first step in the second functional, once it is predicted to gain under 4 meV more in the first or 8 meV in the second, and that gain is counted. One that runs out of steps may have up to 50 meV left. The size correction (after Kumagai and Oba) uses a static permittivity of 9.7 to 15.3 by axis. Of three sites it is on the one that is lowest at a charge of +1, by 0.15 and 1.09 eV in PBEsol. Its other charges were started only there, and on another site its levels may differ.", "Aligned by the mean electrostatic potential, HSE06's valence-band top lies 0.21 eV below r²SCAN+rVV10's, and its conduction-band bottom 0.07 eV above r²SCAN+rVV10's, whose gap is 0.98 eV with the supercell's settings. These values leave out spin–orbit coupling, which narrows the ground state's gap by 0.02 eV. Unless it is said below, a deep level stays put while those edges move, so its depth changes by that edge's shift.", "The level (+1/0) is shallow: no deeper state of its electron was found by a search that began in PBEsol, and a hydrogen-like model with a calculated band mass of 0.53 free-electron masses binds it by roughly 0.049 eV. No negative state was found to be stable in the gap (though the crossing (+1/−1) lies only 0.19 eV inside the conduction band).", "At a charge of +1, it has 2 Al at 1.77 Å, where Sb had 2 Al at 2.67 Å, and lies 1.3 Å off the site.", "At a charge of −1 it or the atoms near it can rearrange, but the best such structure that was found misses being stable by 0.43 eV where it comes nearest: it has 1 Al at 1.73 Å, where Sb had 2 Al at 2.67 Å (of which 1 Al is now 3.94 Å away), and lies 1.7 Å off the site, and one Al atom has moved 1.1 Å towards the defect's site."], "on_the_method": {"known_error": "Twenty donors' levels were 0.15 eV from measured ones on average, but the seven deeper than 0.1 eV were 0.4 off and the worst 1.4; formation energies were 0.5 eV off for Schottky and Frenkel pairs, nearly all in halides, and a like calculation of neutral oxygen vacancies was 0.8 eV off."}}, "run_times": {"this_property": ["Our DFT code, r²SCAN single point (16 atoms, 18 k-points): 5 s on 4 vCPUs (AMD EPYC).", "Our DFT code, r²SCAN single point (16 atoms, 72 k-points): 6 s on 16 vCPUs (AMD EPYC).", "Our DFT code, r²SCAN single point with band energies, 2 runs (16 atoms, 18 k-points): 6 s (bands at 27 k-points) and 8 s (bands at 56 k-points) on 16 vCPUs (AMD EPYC).", "Our DFT code, r²SCAN single point with band energies (16 atoms, 36 k-points, bands at 4 k-points): 10 s on 4 vCPUs (AMD EPYC).", "Our DFT code, HSE06 single point with band energies (16 atoms, 24 k-points, bands at 4 k-points): 1.8 min on 32 vCPUs (AMD EPYC).", "Our DFT code, r²SCAN DFPT Γ-point phonons, permittivity and Born charges with their ground state (16 atoms, 36 k-points, further k-points of its own for the field's response): 71 s on 16 vCPUs (AMD EPYC).", "pydefect, finite-size charge corrections, 11 runs: 1 to 2 s each on 4 vCPUs (AMD EPYC), summing to 21 s.", "Its runs, timed or not, include those on the perfect crystal, and any on an element, but not those behind its hull of competing phases."]}}